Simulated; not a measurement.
{"formula": "NH4LuP2O7", "space_group": "P2_1/c", "property": "Bader charges", "method": {"name": "r²SCAN, with Bader's analysis of the density", "program": "our DFT code", "known_error": "In our tests on over 100 crystals, our DFT code's and VASP's mean charges of an element differed by 0.01 e in the median, and by about 0.3 e at most, in perchlorates, where our DFT code's match a calculation with all the electrons."}, "notes": ["Sites are numbered by element in the order of the structure's list, and are given only where an element's atoms differ by 0.05 e or more.", "A Bader charge is not an oxidation state: in a salt it's usually smaller, and in an alloy it also counts how the atoms share the space.", "Our own script averages the atoms' charges, and gives any maximum of the density on a bond between two like atoms of a non-metal or metalloid to those atoms.", "The remaining notes are on the crystal's structure and ground state.", "The gap in r²SCAN is typically 20 to 30% too narrow, by our tests."], "values": {"mean_charges_e": {"N": -1.17, "H": 0.5, "Lu": 2.33, "P": 3.89, "O": -1.57}, "charges_of_unlike_sites_e": {"O1": -1.56, "O2": -1.56, "O3": -1.56, "O4": -1.57, "O5": -1.61, "O6": -1.56, "O7": -1.55}, "mean_basin_volumes_Å3": {"N": 16.1, "H": 2.7, "Lu": 12.0, "P": 2.8, "O": 17.2}}, "structure": {"cell": {"a": 7.721, "b": 10.921, "c": 8.644, "beta": 107.47}, "sites": [["N", "4e", 0.1755, 0.1782, 0.0741], ["H", "4e", 0.0992, 0.2089, 0.1458], ["H", "4e", 0.1159, 0.2107, 0.9586], ["H", "4e", 0.1671, 0.0849, 0.0701], ["H", "4e", 0.3092, 0.205, 0.1236], ["Lu", "4e", 0.2384, 0.5987, 0.2581], ["P", "4e", 0.1214, 0.6028, 0.8212], ["P", "4e", 0.4295, 0.6338, 0.6968], ["O", "4e", -0.0039, 0.5059, 0.7209], ["O", "4e", 0.0683, 0.7304, 0.7476], ["O", "4e", 0.1349, 0.5997, -0.0021], ["O", "4e", 0.3153, 0.6135, 0.5229], ["O", "4e", 0.3204, 0.5705, 0.809], ["O", "4e", 0.3903, 0.0679, 0.7602], ["O", "4e", 0.4535, 0.7319, 0.2475]], "relaxed_in": "r²SCAN", "starting_structure": "a calculated one from the Materials Project"}, "ground_state": {"method": "r²SCAN", "program": "our DFT code", "energy_above_hull_meV_per_atom": 0, "magnetic_order": "none"}, "notes_on_the_results": {"notes": ["The basins leave out 5% of the cell, where the density is under 0.001 electrons per bohr³."]}, "run_times": {"this_property": ["Our DFT code, r²SCAN single point with Bader charges (60 atoms, 60 k-points): 41 s on 16 vCPUs (AMD EPYC)."]}}